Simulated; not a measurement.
{"series": "on hydroxylated α-Al₂O₃(0001), with 15.3 bridging OH per nm²: first AlL₃ binds at O–H and loses L as HL; then the grafted group loses L as HL to another O–H; and in this step H₂O replaces the grafted group's L with OH, releasing HL", "what_changes": "the ligand L", "about": "These values are gathered from the members' own records, and the series may have further members that aren't given here. A pair of members is compared in the methods that have both. The methods disagree on it if two put it in opposite orders, each by more than any stated margin, and it's otherwise too close to tell if one is within that margin. Signs are counted likewise. A percentage is null where the mean size is within the margin. Agreement between methods doesn't show that they're right.", "quantities": [{"quantity": "the barrier from the lowest earlier minimum on the surface to the saddle, in eV", "methods_and_checks": ["Plane-wave PAW DFT on slabs in the DFT code, with no zero-point terms. A learned potential proposed the structures, r²SCAN+rVV10 converged them, and any other method is a single point on those. This sort of step missed our check against measurements. Against 4 measured apparent activation energies, of silanes with silica's OH and of water with Al–CH₃, with zero-point terms added, r²SCAN+rVV10 was off by 0.27 eV on average (31% of their mean size), and too low in 2. On the same structures the error was 0.26 eV (30%) in HSE06-D3(BJ), 0.28 eV (33%) in rev-vdW-DF2, 0.48 eV (56%) in RPBE. Of 5 differences over 0.3 eV between those cases, r²SCAN+rVV10 had the right sign in 3, and was off by 0.45 eV (55%) on average. One reference was measured in supercritical CO₂, and one is our slope through two measured rates. No barrier of a metal precursor, or on a nitride, was checked. As a rough test of energies, one molecule's ligand exchanges in r²SCAN+rVV10 released this share of a whole cycle's measured heat, which includes the film's condensation: 72% for Al₂O₃. RPBE has no dispersion term, so can put a state that dispersion binds, as it does a large adsorbed molecule, far too high. The methods' agreement is therefore also counted without it."], "members": [{"member": "Cl", "note": "Its own record lists a doubt. Its saddle is very loose, or another motion's.", "r²SCAN+rVV10": 0.58, "HSE06-D3(BJ)": 0.62, "rev-vdW-DF2": 0.53, "RPBE": 0.63, "ωB97M-V": 0.67}, {"member": "Et", "r²SCAN+rVV10": 1.04, "HSE06-D3(BJ)": 1.08, "rev-vdW-DF2": 1.02, "RPBE": 1.11, "ωB97M-V": 1.21}, {"member": "Me", "r²SCAN+rVV10": 1.12, "HSE06-D3(BJ)": 1.23, "rev-vdW-DF2": 1.14, "RPBE": 1.21, "ωB97M-V": 1.27}], "agreement": {"margin": 0.03, "all methods but RPBE": {"on_each_member's_sign": {"agree": 3, "disagree": 0}, "on_each_pair's_order": {"agree": 3, "disagree": 0}}, "all methods": {"on_each_member's_sign": {"agree": 3, "disagree": 0}, "on_each_pair's_order": {"agree": 3, "disagree": 0}}, "HSE06-D3(BJ) against r²SCAN+rVV10": {"on_each_member's_sign": {"agree": 3, "disagree": 0}, "on_each_pair's_order": {"agree": 3, "disagree": 0}, "mean_difference": 0.0633, "mean_absolute_difference_as_percent_of_the_mean_size": 6.9, "mean_absolute_difference_in_changes_between_members_as_percent_of_their_mean_size": 13.0}, "rev-vdW-DF2 against r²SCAN+rVV10": {"on_each_member's_sign": {"agree": 3, "disagree": 0}, "on_each_pair's_order": {"agree": 3, "disagree": 0}, "mean_difference": -0.0167, "mean_absolute_difference_as_percent_of_the_mean_size": 3.3, "mean_absolute_difference_in_changes_between_members_as_percent_of_their_mean_size": 13.0}, "ωB97M-V against r²SCAN+rVV10": {"on_each_member's_sign": {"agree": 3, "disagree": 0}, "on_each_pair's_order": {"agree": 3, "disagree": 0}, "mean_difference": 0.137, "mean_absolute_difference_as_percent_of_the_mean_size": 15.0, "mean_absolute_difference_in_changes_between_members_as_percent_of_their_mean_size": 14.8}, "RPBE against r²SCAN+rVV10": {"on_each_member's_sign": {"agree": 3, "disagree": 0}, "on_each_pair's_order": {"agree": 3, "disagree": 0}, "mean_difference": 0.07, "mean_absolute_difference_as_percent_of_the_mean_size": 7.7, "mean_absolute_difference_in_changes_between_members_as_percent_of_their_mean_size": 7.4}}}, {"quantity": "the largest rise on the whole way from the reactants to the products, any desorption included, in eV", "methods_and_checks": ["Plane-wave PAW DFT on slabs in the DFT code, with no zero-point terms. A learned potential proposed the structures, r²SCAN+rVV10 converged them, and any other method is a single point on those. This sort of step missed our check against measurements. Against 4 measured apparent activation energies, of silanes with silica's OH and of water with Al–CH₃, with zero-point terms added, r²SCAN+rVV10 was off by 0.27 eV on average (31% of their mean size), and too low in 2. On the same structures the error was 0.26 eV (30%) in HSE06-D3(BJ), 0.28 eV (33%) in rev-vdW-DF2, 0.48 eV (56%) in RPBE. Of 5 differences over 0.3 eV between those cases, r²SCAN+rVV10 had the right sign in 3, and was off by 0.45 eV (55%) on average. One reference was measured in supercritical CO₂, and one is our slope through two measured rates. No barrier of a metal precursor, or on a nitride, was checked. As a rough test of energies, one molecule's ligand exchanges in r²SCAN+rVV10 released this share of a whole cycle's measured heat, which includes the film's condensation: 72% for Al₂O₃. RPBE has no dispersion term, so can put a state that dispersion binds, as it does a large adsorbed molecule, far too high. The methods' agreement is therefore also counted without it."], "members": [{"member": "Cl", "note": "Its own record lists a doubt.", "r²SCAN+rVV10": 1.24, "HSE06-D3(BJ)": 1.29, "rev-vdW-DF2": 1.13, "RPBE": 0.78, "ωB97M-V": 1.2}, {"member": "Et", "r²SCAN+rVV10": 1.04, "HSE06-D3(BJ)": 1.08, "rev-vdW-DF2": 1.02, "RPBE": 1.11, "ωB97M-V": 1.21}, {"member": "Me", "r²SCAN+rVV10": 1.12, "HSE06-D3(BJ)": 1.23, "rev-vdW-DF2": 1.14, "RPBE": 1.21, "ωB97M-V": 1.27}], "agreement": {"margin": 0.03, "all methods but RPBE": {"on_each_member's_sign": {"agree": 3, "disagree": 0}, "on_each_pair's_order": {"agree": 1, "disagree": 1, "too_close_to_tell": 1}}, "all methods": {"on_each_member's_sign": {"agree": 3, "disagree": 0}, "on_each_pair's_order": {"agree": 1, "disagree": 2}}, "HSE06-D3(BJ) against r²SCAN+rVV10": {"on_each_member's_sign": {"agree": 3, "disagree": 0}, "on_each_pair's_order": {"agree": 3, "disagree": 0}, "mean_difference": 0.0667, "mean_absolute_difference_as_percent_of_the_mean_size": 5.9, "mean_absolute_difference_in_changes_between_members_as_percent_of_their_mean_size": 35.0}, "rev-vdW-DF2 against r²SCAN+rVV10": {"on_each_member's_sign": {"agree": 3, "disagree": 0}, "on_each_pair's_order": {"agree": 2, "disagree": 0, "too_close_to_tell": 1}, "mean_difference": -0.0367, "mean_absolute_difference_as_percent_of_the_mean_size": 4.4, "mean_absolute_difference_in_changes_between_members_as_percent_of_their_mean_size": 65.0}, "ωB97M-V against r²SCAN+rVV10": {"on_each_member's_sign": {"agree": 3, "disagree": 0}, "on_each_pair's_order": {"agree": 1, "disagree": 1, "too_close_to_tell": 1}, "mean_difference": 0.0933, "mean_absolute_difference_as_percent_of_the_mean_size": 10.6, "mean_absolute_difference_in_changes_between_members_as_percent_of_their_mean_size": 105.0}, "RPBE against r²SCAN+rVV10": {"on_each_member's_sign": {"agree": 3, "disagree": 0}, "on_each_pair's_order": {"agree": 1, "disagree": 2}, "mean_difference": -0.1, "mean_absolute_difference_as_percent_of_the_mean_size": 18.2, "mean_absolute_difference_in_changes_between_members_as_percent_of_their_mean_size": 275.0}}}, {"quantity": "the saddle's energy from the gas, in eV", "methods_and_checks": ["Plane-wave PAW DFT on slabs in the DFT code, with no zero-point terms. A learned potential proposed the structures, r²SCAN+rVV10 converged them, and any other method is a single point on those. This sort of step missed our check against measurements. Against 4 measured apparent activation energies, of silanes with silica's OH and of water with Al–CH₃, with zero-point terms added, r²SCAN+rVV10 was off by 0.27 eV on average (31% of their mean size), and too low in 2. On the same structures the error was 0.26 eV (30%) in HSE06-D3(BJ), 0.28 eV (33%) in rev-vdW-DF2, 0.48 eV (56%) in RPBE. Of 5 differences over 0.3 eV between those cases, r²SCAN+rVV10 had the right sign in 3, and was off by 0.45 eV (55%) on average. One reference was measured in supercritical CO₂, and one is our slope through two measured rates. No barrier of a metal precursor, or on a nitride, was checked. As a rough test of energies, one molecule's ligand exchanges in r²SCAN+rVV10 released this share of a whole cycle's measured heat, which includes the film's condensation: 72% for Al₂O₃. RPBE has no dispersion term, so can put a state that dispersion binds, as it does a large adsorbed molecule, far too high. The methods' agreement is therefore also counted without it."], "members": [{"member": "Cl", "note": "Its own record lists a doubt. Its saddle is very loose, or another motion's.", "r²SCAN+rVV10": -0.11, "HSE06-D3(BJ)": -0.03, "rev-vdW-DF2": -0.1, "RPBE": 0.35, "ωB97M-V": 0.02}, {"member": "Et", "r²SCAN+rVV10": 0.37, "HSE06-D3(BJ)": 0.45, "rev-vdW-DF2": 0.4, "RPBE": 0.84, "ωB97M-V": 0.59}, {"member": "Me", "r²SCAN+rVV10": 0.42, "HSE06-D3(BJ)": 0.57, "rev-vdW-DF2": 0.5, "RPBE": 0.93, "ωB97M-V": 0.63}], "agreement": {"margin": 0.03, "all methods but RPBE": {"on_each_member's_sign": {"agree": 2, "disagree": 0, "too_close_to_tell": 1}, "on_each_pair's_order": {"agree": 3, "disagree": 0}}, "all methods": {"on_each_member's_sign": {"agree": 2, "disagree": 1}, "on_each_pair's_order": {"agree": 3, "disagree": 0}}, "HSE06-D3(BJ) against r²SCAN+rVV10": {"on_each_member's_sign": {"agree": 2, "disagree": 0, "too_close_to_tell": 1}, "on_each_pair's_order": {"agree": 3, "disagree": 0}, "mean_difference": 0.103, "mean_absolute_difference_as_percent_of_the_mean_size": 34.4, "mean_absolute_difference_in_changes_between_members_as_percent_of_their_mean_size": 13.2}, "rev-vdW-DF2 against r²SCAN+rVV10": {"on_each_member's_sign": {"agree": 3, "disagree": 0}, "on_each_pair's_order": {"agree": 3, "disagree": 0}, "mean_difference": 0.04, "mean_absolute_difference_as_percent_of_the_mean_size": 13.3, "mean_absolute_difference_in_changes_between_members_as_percent_of_their_mean_size": 13.2}, "ωB97M-V against r²SCAN+rVV10": {"on_each_member's_sign": {"agree": 2, "disagree": 0, "too_close_to_tell": 1}, "on_each_pair's_order": {"agree": 3, "disagree": 0}, "mean_difference": 0.187, "mean_absolute_difference_as_percent_of_the_mean_size": 62.2, "mean_absolute_difference_in_changes_between_members_as_percent_of_their_mean_size": 17.0}, "RPBE against r²SCAN+rVV10": {"on_each_member's_sign": {"agree": 2, "disagree": 1}, "on_each_pair's_order": {"agree": 3, "disagree": 0}, "mean_difference": 0.48, "mean_absolute_difference_as_percent_of_the_mean_size": 160.0, "mean_absolute_difference_in_changes_between_members_as_percent_of_their_mean_size": 9.4}}}, {"quantity": "the adsorption energy, in eV", "methods_and_checks": ["Plane-wave PAW DFT on slabs in the DFT code, with no zero-point terms. A learned potential proposed the structures, r²SCAN+rVV10 converged them, and any other method is a single point on those. This sort of step missed our check against measurements. Against 4 measured apparent activation energies, of silanes with silica's OH and of water with Al–CH₃, with zero-point terms added, r²SCAN+rVV10 was off by 0.27 eV on average (31% of their mean size), and too low in 2. On the same structures the error was 0.26 eV (30%) in HSE06-D3(BJ), 0.28 eV (33%) in rev-vdW-DF2, 0.48 eV (56%) in RPBE. Of 5 differences over 0.3 eV between those cases, r²SCAN+rVV10 had the right sign in 3, and was off by 0.45 eV (55%) on average. One reference was measured in supercritical CO₂, and one is our slope through two measured rates. No barrier of a metal precursor, or on a nitride, was checked. As a rough test of energies, one molecule's ligand exchanges in r²SCAN+rVV10 released this share of a whole cycle's measured heat, which includes the film's condensation: 72% for Al₂O₃. RPBE has no dispersion term, so can put a state that dispersion binds, as it does a large adsorbed molecule, far too high. The methods' agreement is therefore also counted without it."], "members": [{"member": "Cl", "note": "Its own record lists a doubt.", "r²SCAN+rVV10": -0.69, "HSE06-D3(BJ)": -0.65, "rev-vdW-DF2": -0.63, "RPBE": -0.27, "ωB97M-V": -0.64}, {"member": "Et", "r²SCAN+rVV10": -0.67, "HSE06-D3(BJ)": -0.63, "rev-vdW-DF2": -0.62, "RPBE": -0.26, "ωB97M-V": -0.61}, {"member": "Me", "r²SCAN+rVV10": -0.7, "HSE06-D3(BJ)": -0.66, "rev-vdW-DF2": -0.64, "RPBE": -0.28, "ωB97M-V": -0.64}], "agreement": {"margin": 0.03, "all methods but RPBE": {"on_each_member's_sign": {"agree": 3, "disagree": 0}, "on_each_pair's_order": {"agree": 0, "disagree": 0, "too_close_to_tell": 3}}, "all methods": {"on_each_member's_sign": {"agree": 3, "disagree": 0}, "on_each_pair's_order": {"agree": 0, "disagree": 0, "too_close_to_tell": 3}}, "HSE06-D3(BJ) against r²SCAN+rVV10": {"on_each_member's_sign": {"agree": 3, "disagree": 0}, "on_each_pair's_order": {"agree": 0, "disagree": 0, "too_close_to_tell": 3}, "mean_difference": 0.04, "mean_absolute_difference_as_percent_of_the_mean_size": 5.8, "mean_absolute_difference_in_changes_between_members_as_percent_of_their_mean_size": null}, "rev-vdW-DF2 against r²SCAN+rVV10": {"on_each_member's_sign": {"agree": 3, "disagree": 0}, "on_each_pair's_order": {"agree": 0, "disagree": 0, "too_close_to_tell": 3}, "mean_difference": 0.0567, "mean_absolute_difference_as_percent_of_the_mean_size": 8.3, "mean_absolute_difference_in_changes_between_members_as_percent_of_their_mean_size": null}, "ωB97M-V against r²SCAN+rVV10": {"on_each_member's_sign": {"agree": 3, "disagree": 0}, "on_each_pair's_order": {"agree": 0, "disagree": 0, "too_close_to_tell": 3}, "mean_difference": 0.0567, "mean_absolute_difference_as_percent_of_the_mean_size": 8.3, "mean_absolute_difference_in_changes_between_members_as_percent_of_their_mean_size": null}, "RPBE against r²SCAN+rVV10": {"on_each_member's_sign": {"agree": 3, "disagree": 0}, "on_each_pair's_order": {"agree": 0, "disagree": 0, "too_close_to_tell": 3}, "mean_difference": 0.417, "mean_absolute_difference_as_percent_of_the_mean_size": 60.7, "mean_absolute_difference_in_changes_between_members_as_percent_of_their_mean_size": null}}}, {"quantity": "the reaction energy, in eV", "methods_and_checks": ["Plane-wave PAW DFT on slabs in the DFT code, with no zero-point terms. A learned potential proposed the structures, r²SCAN+rVV10 converged them, and any other method is a single point on those. This sort of step missed our check against measurements. Against 4 measured apparent activation energies, of silanes with silica's OH and of water with Al–CH₃, with zero-point terms added, r²SCAN+rVV10 was off by 0.27 eV on average (31% of their mean size), and too low in 2. On the same structures the error was 0.26 eV (30%) in HSE06-D3(BJ), 0.28 eV (33%) in rev-vdW-DF2, 0.48 eV (56%) in RPBE. Of 5 differences over 0.3 eV between those cases, r²SCAN+rVV10 had the right sign in 3, and was off by 0.45 eV (55%) on average. One reference was measured in supercritical CO₂, and one is our slope through two measured rates. No barrier of a metal precursor, or on a nitride, was checked. As a rough test of energies, one molecule's ligand exchanges in r²SCAN+rVV10 released this share of a whole cycle's measured heat, which includes the film's condensation: 72% for Al₂O₃. RPBE has no dispersion term, so can put a state that dispersion binds, as it does a large adsorbed molecule, far too high. The methods' agreement is therefore also counted without it."], "members": [{"member": "Cl", "note": "Its own record lists a doubt.", "r²SCAN+rVV10": 0.55, "HSE06-D3(BJ)": 0.64, "rev-vdW-DF2": 0.5, "RPBE": 0.51, "ωB97M-V": 0.56}, {"member": "Et", "r²SCAN+rVV10": -1.58, "HSE06-D3(BJ)": -1.45, "rev-vdW-DF2": -1.5, "RPBE": -1.63, "ωB97M-V": -1.52}, {"member": "Me", "r²SCAN+rVV10": -1.56, "HSE06-D3(BJ)": -1.44, "rev-vdW-DF2": -1.48, "RPBE": -1.45, "ωB97M-V": -1.5}], "agreement": {"margin": 0.03, "all methods but RPBE": {"on_each_member's_sign": {"agree": 3, "disagree": 0}, "on_each_pair's_order": {"agree": 2, "disagree": 0, "too_close_to_tell": 1}}, "all methods": {"on_each_member's_sign": {"agree": 3, "disagree": 0}, "on_each_pair's_order": {"agree": 2, "disagree": 0, "too_close_to_tell": 1}}, "HSE06-D3(BJ) against r²SCAN+rVV10": {"on_each_member's_sign": {"agree": 3, "disagree": 0}, "on_each_pair's_order": {"agree": 2, "disagree": 0, "too_close_to_tell": 1}, "mean_difference": 0.113, "mean_absolute_difference_as_percent_of_the_mean_size": 9.2, "mean_absolute_difference_in_changes_between_members_as_percent_of_their_mean_size": 1.9}, "rev-vdW-DF2 against r²SCAN+rVV10": {"on_each_member's_sign": {"agree": 3, "disagree": 0}, "on_each_pair's_order": {"agree": 2, "disagree": 0, "too_close_to_tell": 1}, "mean_difference": 0.0367, "mean_absolute_difference_as_percent_of_the_mean_size": 5.7, "mean_absolute_difference_in_changes_between_members_as_percent_of_their_mean_size": 6.1}, "ωB97M-V against r²SCAN+rVV10": {"on_each_member's_sign": {"agree": 3, "disagree": 0}, "on_each_pair's_order": {"agree": 2, "disagree": 0, "too_close_to_tell": 1}, "mean_difference": 0.0433, "mean_absolute_difference_as_percent_of_the_mean_size": 3.5, "mean_absolute_difference_in_changes_between_members_as_percent_of_their_mean_size": 2.3}, "RPBE against r²SCAN+rVV10": {"on_each_member's_sign": {"agree": 3, "disagree": 0}, "on_each_pair's_order": {"agree": 2, "disagree": 0, "too_close_to_tell": 1}, "mean_difference": 0.00667, "mean_absolute_difference_as_percent_of_the_mean_size": 5.4, "mean_absolute_difference_in_changes_between_members_as_percent_of_their_mean_size": 7.5}}}]}